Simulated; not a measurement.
{"formula": "Sm2Fe2O3Se2", "space_group": "I4/mmm", "property": "refractive index and optical absorption", "method": {"name": "r²SCAN by independent particles, moved to HSE06's gap, without excitons, local fields, phonons or spin–orbit coupling", "program": "our DFT code", "known_error": "We have no test on magnets or with 4f electrons held in the core, and in our tests on 54 other crystals with direct gaps over 1.2 eV, it missed the refractive index measured below the gap by 3% on average."}, "notes": ["HSE06 can hold up moments and open a false gap in a compound that is really a metal, as many with one d electron or a mixed valence are.", "The onsets share the error of HSE06's gap. In our tests on 44 magnetic insulators of 3d metals, HSE06 missed the measured gap, mostly an edge of absorption, by 0.7 eV on average, and was usually too wide.", "The remaining notes are on the crystal's structure and ground state.", "Sm is calculated as trivalent, with its 4f electrons held in the core, so their moment and levels are left out. Its PAW file is pslibrary's, regenerated with an added f projector that was set by agreement with VASP.", "Sm's empty 4f level may really lie below the conduction band, and narrow the gap.", "r²SCAN can choose the wrong magnetic order, or give one to a crystal that really has none.", "r²SCAN puts the magnetic metals Cr, Fe and Co too low in energy beside many of their compounds, so this crystal's energy above the hull may be too high."], "caution": "Some of these results are doubtful; see the notes after them.", "structure": {"cell": {"a": 3.985, "c": 18.636}, "sites": [["Sm", "4e", 0, 0, 0.1881], ["Fe", "4c", 0, 0.5, 0], ["O", "2a", 0, 0, 0], ["O", "4d", 0, 0.5, 0.25], ["Se", "4e", 0, 0, 0.4014]], "relaxed_in": "r²SCAN", "starting_structure": "a calculated one from the Materials Project"}, "values": {"refractive_index_at_long_wavelengths": 2.34, "electronic_permittivity": 5.49, "refractive_index_at_589_nm": 2.44, "refractive_index_at_589_nm_by_polarisation": {"across c": 2.51, "along c": 2.29}, "birefringence_at_long_wavelengths": 0.167, "birefringence_at_589_nm": 0.215, "abbe_number": 17, "onset_of_direct_absorption_at_1_per_μm_eV": 3.24, "onset_above_band_gap_eV": 0.4, "onset_of_direct_absorption_at_10_per_μm_eV": 3.29, "direct_absorption_at_589_nm_per_μm": 0, "efficiency_of_an_ideal_solar_cell_0.5_μm_thick_by_direct_absorption_percent": 2.4}, "ground_state": {"method": "r²SCAN", "program": "our DFT code", "energy_above_hull_meV_per_atom": 57, "magnetic_order_without_4f_moments": "antiferromagnetic"}, "notes_on_the_results": {"notes": ["Every transition is moved up by 2.41 eV, which makes the least direct gap 2.97 eV, as in HSE06. The band gap in HSE06 is 2.85 eV, and without phonons nothing is absorbed between the two.", "The transition across r²SCAN's least direct gap is forbidden or nearly so: its Kane energy 2|p|²/m is under 0.01 eV. The first transition at that point whose mean Kane energy is 1 eV or more lies 2.77 eV higher.", "Some polarisation reaches 1 per μm at 3.24 eV, and at 3.81 eV all of them do, a spread of 0.57 eV. By axis, it is first reached at 3.24 eV across c and 3.81 eV along c. In between, the strongest absorption falls back to 1.8 per μm, at 3.76 eV.", "Up to 10 eV, the mean ε₂, smoothed by 0.1 eV, has 5 peaks, of which the lowest in energy and the most prominent are 1.7 at 3.5 eV, 2.7 at 4.5 eV, 7.0 at 6.7 eV and 7.7 at 8.4 eV.", "Sunlight (AM1.5G) offers 2.8 mA/cm² above the band gap of 2.85 eV, of which a film 500 nm thick on a mirror, with no reflection at its front, absorbs 1.0 by direct transitions. With only the radiative loss of a perfect absorber with that gap, a film's efficiency would be 2.4%. That is as uncertain as the absorption near the edge.", "The shift exceeds the gap that it corrects, so the strength of the absorption near the edge is uncertain. Where that absorption is strong, the index is uncertain too, even at long wavelengths. In a magnet one shift for all transitions is crude, and those within an ion's own shell, which colour many such crystals, are missing. The 4f electrons of Sm are held in the core, so every transition from or to them is missing, and the real crystal can absorb light below these onsets.", "The remaining notes are on the crystal's structure and ground state.", "Without a U, the gap in r²SCAN of a compound with moments on an open d shell can be several times too narrow."]}, "run_times": {"this_property": ["Our DFT code, HSE06 single point with band energies (36 atoms, 12 k-points, bands at 4 k-points, spin-polarised): 14 min on 32 vCPUs (AMD EPYC).", "Our DFT code, r²SCAN single point with independent-particle optics, 2 runs (36 atoms, 75 k-points, spin-polarised): 71 s (1 k-point for the optics, 128 empty bands) and 1.7 h (200 empty bands, k·p interpolation between the k-points) on 16 vCPUs.", "Together these used 35 vCPU-hours."]}}